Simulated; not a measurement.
{"formula": "Ba2LaTaO6", "space_group": "C2/m", "property": "point defect", "of": {"defect": "Ta vacancy"}, "method": {"name": "DD-RSH-CAM supercell at one k-point, with the atoms held where r²SCAN left them after a search in PBEsol, and corrected for its size", "program": "VASP 6.6.1, with our DFT code for the band gap and the permittivities, and pydefect 0.10.1 for the correction"}, "notes": ["Charges from +3 to −5 were calculated, in a supercell of 60 atoms whose images lie 10.5 Å apart. There, at one mean-value k-point, away from Γ, VASP relaxed 77 defect structures with PBEsol, and then, with r²SCAN, the best at each charge that the defect held. A relaxation stops, often at its first step in the second functional, once it is predicted to gain under 4 meV more in the first or 8 meV in the second, and that gain is counted. One that runs out of steps may have up to 50 meV left. The size correction (after Kumagai and Oba) uses a static permittivity of 30 to 48 by axis.", "Only the nearest neighbours are listed, so longer bonds may be left out.", "The remaining notes are on the crystal's structure and ground state.", "In a wide-gap oxide of Ti, V, Nb, Ta, Mo or W, the gap in r²SCAN is typically 0 to 15% below the measured edge of absorption, by our tests."], "caution": "Some of these results are doubtful; see the notes after them.", "values": {"host_band_gap_eV": 6.31, "stable_charges": null, "transition_levels": [{"charges": "+3/+2", "above_valence_band_eV": null, "below_conduction_band_eV": null}, {"charges": "+2/-1", "above_valence_band_eV": null, "below_conduction_band_eV": null}, {"charges": "-1/-3", "above_valence_band_eV": null, "below_conduction_band_eV": null}, {"charges": "-3/-5", "above_valence_band_eV": 3.19, "below_conduction_band_eV": 3.12}]}, "structure": {"cell": {"a": 10.533, "b": 6.094, "c": 6.169, "beta": 125.14}, "sites": [["Ba", "4i", 0.2479, 0, 0.7412], ["La", "2a", 0, 0, 0], ["Ta", "2d", 0, 0.5, 0.5], ["O", "4i", 0.2738, 0, 0.2023], ["O", "8j", 0.0394, 0.269, 0.3145]], "relaxed_in": "r²SCAN", "starting_structure": "a calculated one from the Materials Project"}, "ground_state": {"method": "r²SCAN", "program": "our DFT code", "energy_above_hull_meV_per_atom": 0, "magnetic_order": "none"}, "notes_on_the_results": {"notes": ["VASP then ran DD-RSH-CAM on nine of the defect's structures and on the perfect cell, with the atoms held. Those are the states that were stable in r²SCAN or might become so, and the hybrid hasn't tested any other charge. The valence-band top is the perfect cell's highest level, moved by r²SCAN's step from its k-point to the true top, and the gap of 6.3 eV is DD-RSH-CAM's by our DFT code. These values leave out spin–orbit coupling, which hardly changes the ground state's gap. DD-RSH-CAM's share of exact exchange falls from 100% at short range to 23% at long range, which is the inverse of the crystal's electronic permittivity, and is half way between at 0.3 Å. Where a band edge is made of d levels whose shell isn't full, DD-RSH-CAM's gap can be far too wide: by 1 to 3 eV in the monoxides from MnO to NiO (Liu et al., 2020, J. Phys.: Condens. Matter 32, 015502). In our tests it is 0.7 eV too wide in TiO₂, whose shell is empty, and in LiCoO₂, whose cobalt has no moment, it is 6.5 eV where HSE06 gives 4.2.", "As the Fermi level rises through the gap, the defect's charge seems to go from +3 to +2, then −1, then −3, then −5. (+3/+2) isn't settled, and came out 1.27 eV above the valence-band top and 5.04 eV below the conduction-band bottom. (+2/−1) isn't settled, and came out 2.85 eV above the valence-band top and 3.45 eV below the conduction-band bottom. It takes more than one electron at once (negative U), and there the charge +1 lies 0.72 eV higher and 0 lies 0.64 eV higher. (−1/−3) isn't settled: at a charge of −2, its hole might trap itself in so polar a crystal, and no distortion that would trap it was calculated. Whatever that state's energy, the charges −1 and −3 cross 2.98 eV above the valence-band top and 3.33 eV below the conduction-band bottom. The charge of −1 may not be stable at all, since the state at a charge of −2 may lie lower. (−3/−5) lies 3.19 eV above the valence-band top and 3.12 eV below the conduction-band bottom. It takes more than one electron at once (negative U), and there the charge −4 lies 0.38 eV higher.", "Counting from the valence-band top, the study from r²SCAN's energies, in HSE06's gap of 5.1 eV, has (+3/+2) at 0.80 eV; (+2/−1) at 1.90 eV; (−1/−3) unsettled at 2.06 eV; (−3/−4) at 2.34 eV; (−4/−5) at 2.34 eV. That puts (+3/+2) 4.29 eV, (+2/−1) 3.20 eV, (−3/−4) 2.76 eV and (−4/−5) 2.75 eV below HSE06's conduction-band bottom. That study's energy at a charge of −4 isn't plain r²SCAN's, whose self-interaction tends to spread a carrier. The trapped hole's energy is taken from its orbital, as calculated in the same structure without that carrier.", "At a charge of −5, its 6 nearest O (at first 2.00 Å away) move about 0.3 Å outwards. At a charge of −3, one O atom nearby moves 1.0 Å, and then has 1 O at 1.48 Å, while 3 other O atoms move 0.5 to 0.9 Å. At a charge of −1, one O atom nearby moves 1.2 Å, and then has 1 O at 1.49 Å, while 2 other O atoms move 0.9 Å, and 4 atoms have between them formed 2 O–O bonds of 1.49 Å. At a charge of +2, with one unpaired electron and 95% of the atoms' spin on two O, one O atom nearby moves 1.1 Å, and then has 1 O at 1.46 Å, while 5 other O atoms move 0.7 to 1.1 Å, and 6 atoms have between them formed 3 O–O bonds of 1.35 to 1.46 Å. At a charge of +3, one O atom nearby moves 1.5 Å towards the site, and then has 2 O at 1.38 to 1.62 Å, while 2 other O atoms move 0.9 to 1.1 Å, and 6 atoms have between them formed 3 O–O bonds of 1.38 to 1.47 Å.", "At a charge of +2, DD-RSH-CAM leaves a force of 2.2 eV/Å, net of any in the perfect cell, on an atom, so that state might gain up to some tenths of an eV by relaxing. With self-interaction taken out, the study in r²SCAN traps a hole 2.34 eV from the valence-band top, at a charge of −4. Methods can differ by half an eV or more on such a carrier, even on one structure.", "At a charge of −1 at least one starting structure didn't settle, or rearranged the whole cell, and is left out. At a charge of −3 or above, the vacancy's holes can bond the anions around it in many ways. So further starting structures brought those anions together, or moved one towards the empty site. The most promising new structures, if any, were also relaxed in r²SCAN, and count where it finds them clearly lower. A still lower one isn't ruled out. At a charge of −5 the correction for the cell's size is 2.7 eV. It takes the charge as a point, and hasn't been tested here at so high a charge, so what rests on that state is less sure than usual."], "on_the_method": {"known_error": "This sort of defect wasn't checked systematically, but donors' levels deeper than 0.1 eV were 0.4 eV from measured ones on average, and anion vacancies' 0.2 eV."}}, "run_times": {"this_property": ["Our DFT code, r²SCAN DFPT permittivity and Born charges with their ground state (10 atoms, 60 k-points, further k-points of its own for the field's response): 12 s on 16 vCPUs (AMD EPYC).", "Our DFT code, RPA@r²SCAN dielectric matrix at one q-point with its ground state (10 atoms, 4 k-points, 675 empty bands, 150 eV screening cutoff): 12 s on 16 vCPUs (Intel Xeon).", "Our DFT code, DD-RSH-CAM single point (10 atoms, 3×3×3 k-mesh): 24 s on 16 vCPUs (Intel Xeon).", "Our DFT code, DD-RSH-CAM's screened stand-in single point with band energies (10 atoms, 3×3×3 k-mesh, bands at 8 k-points): 77 s on 16 vCPUs (Intel Xeon).", "Our DFT code, r²SCAN single point (10 atoms, 60 k-points): 7 s on 4 vCPUs (AMD EPYC).", "Our DFT code, HSE06 single point with band energies (10 atoms, 3×3×3 k-mesh, bands at 8 k-points): 31 s on 16 vCPUs (AMD EPYC).", "Our DFT code, r²SCAN single point with band energies (10 atoms, 5×5×5 k-mesh, bands at 4 k-points): 15 s on 4 vCPUs (Intel Xeon).", "Our DFT code, r²SCAN DFPT Γ-point phonons, permittivity and Born charges with their ground state (10 atoms, 60 k-points, further k-points of its own for the field's response): 18 s on 16 vCPUs (AMD EPYC).", "pydefect, finite-size charge corrections, 104 runs: 1 to 3 s each on 4 vCPUs, summing to 4.0 min.", "Its runs, timed or not, include those on the perfect crystal, and the semilocal search for the defect's structures."]}}